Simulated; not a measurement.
{"formula": "EuMo6S8", "space_group": "P-1", "property": "relaxed structure and formation energy", "method": {"name": "r²SCAN", "program": "dft", "known_error": "On compounds other than oxides and halides in our tests, it missed measured formation enthalpies by 0.06 eV per atom and volumes by 1.6% on average. Its competing phases and elements may have used any of our builds. Put on one zero, their energies agreed within 0.13 meV per atom in nine of ten, but about one magnetic run in fifty ended in another state."}, "notes": ["A learned potential took the relaxation's first steps, and DFT finished it. No distortion of lower symmetry was looked for, except any that an order of spins or orbitals brings, so the crystal may be unstable against one.", "The hull is built from a list of measured and predicted phases of these elements, in the same method. Most of those were relaxed by a learned potential and then loosely by DFT, which in a few left the potential's cell as it was.", "In our tests the cohesive energies of 22 transition metals missed by 0.4 eV per atom on average, and a compound carries its elements' errors in proportion.", "The states at the Fermi level are averaged over about 0.1 eV.", "A label such as Mo1 counts that element's sites, in the structure's order.", "The crystal's structure is within 0.1 Å of space group R-3.", "Our list of phases has no other structure of this formula, so none was compared.", "r²SCAN puts Eu's filled 4f levels too high, which narrows the gap of a compound of divalent Eu or closes it, and its volume can be 5% too small.", "r²SCAN can choose the wrong magnetic order in a metal."], "caution": "Some of these results are doubtful; see the notes after them.", "structure": {"cell": {"a": 6.532, "b": 6.577, "c": 6.586, "alpha": 89.37, "beta": 89.4, "gamma": 88.88}, "sites": [["Eu", "1a", 0, 0, 0], ["Mo", "2i", 0.233, 0.561, 0.42], ["Mo", "2i", 0.4189, 0.23, 0.5615], ["Mo", "2i", 0.4376, 0.5815, 0.7697], ["S", "2i", 0.1262, 0.3791, 0.7446], ["S", "2i", 0.2463, 0.2412, 0.2441], ["S", "2i", 0.2561, 0.8751, 0.6224], ["S", "2i", 0.3788, 0.7423, 0.1262]], "relaxed_in": "r²SCAN", "before_relaxation": {"source": "a measured one from the Crystallography Open Database", "space_group": "P-1", "cell": {"a": 6.469, "b": 6.565, "c": 6.599, "alpha": 89.18, "beta": 89.18, "gamma": 88.01}, "sites": [["Eu", "1a", 0, 0, 0], ["Mo", "2i", 0.2332, 0.5616, 0.4215], ["Mo", "2i", 0.4192, 0.227, 0.5628], ["Mo", "2i", 0.4355, 0.5822, 0.7725], ["S", "2i", 0.125, 0.3822, 0.746], ["S", "2i", 0.2511, 0.24, 0.2457], ["S", "2i", 0.2542, 0.877, 0.6215], ["S", "2i", 0.3816, 0.7411, 0.1261]]}}, "values": {"formation_energy_eV_per_atom": -1.056, "energy_above_hull_meV_per_atom": 0, "cohesive_energy_eV_per_atom": 5.03, "band_gap_eV": 0.0, "states_at_fermi_level_per_eV_per_atom": 0.73, "unenhanced_sommerfeld_coefficient_mJ_per_K2_per_mol_of_atoms": 1.71, "density_g_per_cm3": 5.78, "volume_Å3_per_atom": 18.86, "magnetic_order": "ferromagnetic", "kind_of_order_is_decided_in_this_method": false, "net_moment_μB_per_formula_unit": 6.04, "dimensions_of_bonding": 3, "is_polar": false, "nearest_neighbours_Å": {"Mo–S": 2.39, "Eu–S": 2.81}, "neighbours": {"Eu": "8 S (2 at 2.81, 4 at 3.09 and 2 at 3.11 Å) [EuS₈ cube]", "Mo1, Mo2 and Mo3": "5 S at 2.39 to 2.62 Å and 5 Mo (4 at 2.64 to 2.71 and 1 at 3.29 to 3.32 Å)", "S1, S3 and S4": "4 Mo at 2.44 to 2.62 Å and 1 Eu at 3.09 to 3.11 Å", "S2": "3 Mo (2 at 2.39 and 1 at 2.41 Å) and 1 Eu at 2.81 Å"}, "lowest_mixture_of_other_formulas": [{"formula": "MoS2", "space_group": "P6_3/mmc", "share_of_atoms": 0.7, "formation_energy_eV_per_atom": -0.977, "structure_is_from": "the Materials Project"}, {"formula": "Mo", "share_of_atoms": 0.167}, {"formula": "EuS", "space_group": "Fm-3m", "share_of_atoms": 0.133, "formation_energy_eV_per_atom": -2.456, "structure_is_from": "the Materials Project"}], "energy_above_that_mixture_meV_per_atom": -45}, "measured": ["Measured at 40 K: a = 6.469 Å, b = 6.565 Å, c = 6.599 Å, α = 89.18°, β = 89.18° and γ = 88.01° (Kubel and Yvon, Acta Crystallographica C, 1990; COD 9007735). The relaxed volume is 1.0% larger. In the measured cell, the relaxed fractional coordinates put every atom within 0.04 Å of its measured place.", "Measured: volume 18.69 Å³/atom (diffraction).", "Measured: volume 18.67 Å³/atom (40 K, diffraction)."], "notes_on_the_results": {"notes": ["Through its 8 S, Eu shares edges with 6 Mo, and corners with 18 Mo. Through its 5 S, each Mo shares edges with 1 Eu and 5 Mo, and corners with 3 Eu and 4 Mo (Mo–S–Mo 123 to 136°).", "The formation energy is relative to distorted bcc Eu (antiferromagnetic in r²SCAN), bcc Mo and orthorhombic S₈.", "The magnetic order is undecided, since the lowest states are too close to rank with confidence.", "Its Fermi level lies about 0.4 eV below a gap of about 1.1 eV, with 2 holes between them for every 15 atoms."]}, "run_times": {"relaxation_and_ground_state": ["r²SCAN single point (15 atoms, 36 k-points, spin-polarised): 30 s on 4 vCPUs (AMD EPYC).", "r²SCAN single point, 13 runs (spin-polarised): from 19 s (15 atoms, 144 k-points, light settings) to 1.9 min (30 atoms, 84 k-points, light settings) on 16 vCPUs (AMD EPYC), summing to 11 min.", "r²SCAN relaxation, 4 runs (spin-polarised): from 49 s (15 atoms, 320 k-points, 2 steps) to 1.8 min (15 atoms, 144 k-points, 9 steps) on 16 vCPUs (AMD EPYC), summing to 5.0 min.", "r²SCAN single point with band energies, 3 runs (15 atoms, 320 k-points, spin-polarised): from 47 s (bands at 30 k-points) to 87 s (bands at 392 k-points) on 16 vCPUs (AMD EPYC), summing to 3.1 min.", "Together these used 5.1 vCPU-hours."]}}